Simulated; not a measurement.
{"formula": "GaV4Se8", "space_group": "F-43m", "property": "effective masses", "method": {"name": "HSE06 without spin–orbit coupling or phonons, as the bare bands' conductivity masses, averaged over each edge's carriers at 300 K", "program": "dft", "known_error": "We have no test on magnets or on bands so narrow or on so narrow a gap, and in our tests on 15 crystals without moments and with gaps over 1 eV, HSE06's electron masses were typically 10% from the measured ones, while holes' are less sure."}, "notes": ["HSE06 can open a false gap in a magnetic chalcogenide, pnictide or intermetallic compound of V, Cr, Fe, Co or Ni that is really a metal, or make a real gap far too wide: in one of our tests three times the measured one.", "The remaining notes are on the crystal's structure and ground state.", "r²SCAN can give a metal moments that are too large, or that the real one lacks, and can choose the wrong order."], "caution": "Some of these results are doubtful; see the notes after them.", "values": {"electron_mass_mₑ": 4.4, "electron_density_of_states_mass_mₑ": 4.7, "effective_density_of_conduction_states_at_300_K_per_cm3": 2.6e+20, "hole_mass_mₑ": 1.3, "hole_density_of_states_mass_mₑ": 2.5, "effective_density_of_valence_states_at_300_K_per_cm3": 1e+20}, "structure": {"cell": {"a": 10.202}, "sites": [["Ga", "4a", 0, 0, 0], ["V", "16e", 0.396, 0.396, 0.396], ["Se", "16e", 0.1365, 0.1365, 0.1365], ["Se", "16e", 0.6307, 0.6307, 0.6307]], "relaxed_in": "r²SCAN", "starting_structure": "a measured one from the Crystallography Open Database"}, "ground_state": {"method": "r²SCAN", "program": "dft", "energy_above_hull_meV_per_atom": 1, "magnetic_order": "ferromagnetic"}, "notes_on_the_results": {"notes": ["Electrons at 300 K, from the DFT code's levels in HSE06, without spin–orbit coupling, which isn't set up here for magnets. The sums are on a k-mesh of 2,048 points, which is filled where there are carriers. HSE06's levels were found at 110 distinct points, and give a gap of 0.41 eV. The electrons lie in four valleys at L. Another minimum is 0.12 eV further from the gap, in one valley at Γ.", "Over all their valleys, the conductivity mass is 4.40 mₑ in all directions. The density-of-states mass is 4.72 mₑ, and so the complexity factor is 1.1, which is that mass over the conductivity mass's harmonic mean in all three directions, both unrounded, to the power 3/2. Somewhere among the calculated states within 0.1 eV of the edge and the valleys within 0.2 eV, the band meets the next of its spin.", "HSE06 can misplace one valley against another by 0.1 eV. The assured values, the least that are left with any one moved that far, though none beyond 0.2 eV is moved towards the edge, are 4.72 mₑ for the density-of-states mass and 1.1 for the complexity factor. With such a move either way, of the farther valleys too, or with none, the conductivity mass is estimated at 4.00 to 4.41 mₑ.", "The electrons' edge is of the majority spin. The density-of-states mass is that of one band with both spins which would hold as many carriers. The masses are averaged over any magnetic domains, with the moments held in their order, which a real crystal may have lost at 300 K.", "The least direct gap is only 0.47 eV. Light masses often go nearly as that gap, and then share HSE06's error in it. Their mean at 300 K can be well above the mass at the edge itself.", "Holes at 300 K, from the DFT code's levels in HSE06, without spin–orbit coupling, which isn't set up here for magnets. The sums are on a k-mesh of 4,000 points, which is filled where there are carriers. HSE06's levels were found at 99 distinct points, and give a gap of 0.41 eV. The holes lie in six valleys at W.", "Over all their valleys, the conductivity mass is 1.29 mₑ in all directions. The density-of-states mass is 2.51 mₑ, and so the complexity factor is 2.7, which is that mass over the conductivity mass's harmonic mean in all three directions, both unrounded, to the power 3/2. Among the calculated states within 0.1 eV of the edge, the next band of its spin lies at least 1.75 eV lower at the same wavevector.", "The holes' edge is of the minority spin. The density-of-states mass is that of one band with both spins which would hold as many carriers. The masses are averaged over any magnetic domains, with the moments held in their order, which a real crystal may have lost at 300 K.", "Real carriers in bands so narrow often hop as small polarons, which are left out.", "The remaining notes are on the crystal's structure and ground state.", "The V ions lie on a symmetry axis and, by a rough count from the net moment, may have their d level partly filled, and no run started from a Jahn–Teller distortion that alternates from ion to ion. So r²SCAN could have missed a gap that needs such a distortion, or an order of the orbitals or charges.", "The ground state's bands, in r²SCAN, touch or overlap only slightly, and that functional can close a real gap."]}, "run_times": {"this_property": ["HSE06 single point with band energies, 34 runs (13 atoms, 4×4×4 k-mesh, spin-polarised): from 1.7 min (bands at 2 k-points) to 5.7 min (bands at 8 k-points) on 16 vCPUs, summing to 87 min.", "PBEsol+U single point, 2 runs (13 atoms, 2×2×2 k-mesh, spin-polarised): 7 to 8 s each on 4 vCPUs (AMD EPYC).", "PBEsol+U search for the lowest filling of the orbitals (13 atoms, 2×2×2 k-mesh, spin-polarised, light settings): 70 s on 4 vCPUs (AMD EPYC).", "PBEsol+U single point, 3 runs (13 atoms, 2×2×2 k-mesh, spin-polarised): 6 to 14 s each on 4 vCPUs (AMD EPYC), summing to 29 s.", "HSE06 single point (13 atoms, 4×4×4 k-mesh, spin-polarised): 92 s on 16 vCPUs (AMD EPYC).", "Together these used 24 vCPU-hours."]}}